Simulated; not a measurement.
{"formula": "BaCa2RhO5", "space_group": "Immm", "property": "altermagnetism and spin splitting", "method": {"name": "r²SCAN", "program": "dft", "known_error": "Its classing of a given order agreed with a second analysis for all 137 antiferromagnets in our tests, so it is as sure as the calculated order and structure."}, "notes": ["These values belong to the calculated collinear order, which may well not be the real one, and another order would have others.", "In the calculated order, spins are opposed in half of the Rh–Rh pairs at 3.77 Å. The real crystal's pattern can be another.", "The remaining notes are on the crystal's structure and ground state.", "r²SCAN can choose the wrong magnetic order, or give one to a crystal that really has none."], "caution": "The crystal's structure or ground state is in some doubt; see the notes after the results.", "values": {"is_altermagnet": false, "largest_spin_moment_within_a_sphere_μB": 0.42}, "structure": {"cell": {"a": 3.774, "b": 5.823, "c": 11.277}, "sites": [["Ba", "2a", 0, 0, 0], ["Ca", "4j", 0.5, 0, 0.2862], ["Rh", "2c", 0.5, 0.5, 0], ["O", "2d", 0.5, 0, 0.5], ["O", "8l", 0, 0.2344, 0.3648]], "relaxed_in": "r²SCAN", "starting_structure": "a calculated one, made by putting other elements into a structure from the Materials Project or the Crystallography Open Database and relaxing it with the learned potential PET-OMat"}, "ground_state": {"method": "r²SCAN", "program": "dft", "energy_above_hull_meV_per_atom": 17, "magnetic_order": "antiferromagnetic"}, "notes_on_the_results": {"notes": ["It isn't an altermagnet, since a translation takes one spin's atoms to the other's, which makes the two spins' bands the same at every k-point. None of the orders that were searched is one.", "The remaining notes are on the crystal's structure and ground state.", "In its magnetic order, a distortion shifts atoms by up to 0.02 Å, which is averaged out in the structure that is given.", "Without a U, the gap in r²SCAN of a compound with moments on an open d shell can be several times too narrow.", "The ground state leaves out spin–orbit coupling, which is strong on Rh, and can change or remove the moments, and with them the order and any gap."]}}